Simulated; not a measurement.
{"formula": "Al2TeSe2", "space_group": "I4_1md", "property": "surface energy and band edges", "of": {"face": "(1 0 1)", "terminations": ["half a plane of Te, with Se at 0.74 Å, Te at 1.50 Å and 2 Al at 2.39 Å beneath it as cut", "half a plane of Te, with Al at 0.78 Å beneath it as cut"]}, "method": {"name": "r²SCAN+rVV10 on a slab", "program": "dft"}, "notes": ["The cut leaves half of one plane on each side, and a face that ends in a whole plane can have very different values.", "The cut breaks 2.1 Al–Se (2.41 Å) and 2.1 Al–Te (2.57 Å) bonds per nm², for the two new faces together.", "The slab's two sides differ, so its energy and stress are their means, and any pair of numbers is in the order of the terminations.", "The slab is bare and stoichiometric. A learned potential (PET-OMat) chose its cut.", "The values leave out spin–orbit coupling.", "The remaining notes are on the crystal's structure and ground state.", "The gap in r²SCAN+rVV10 is typically 20 to 30% too narrow, by our tests.", "With spin–orbit coupling a gap in r²SCAN+rVV10 is usually too narrow, so it needn't be nearer the real one than the gap without."], "caution": "Some of these results are doubtful; see the notes after them.", "structure": {"cell": {"a": 7.27, "c": 10.669}, "sites": [["Al", "8b", 0, 0.2213, 0], ["Te", "4a", 0, 0, 0.6017], ["Se", "8b", 0, 0.25, 0.2249]], "relaxed_in": "r²SCAN+rVV10", "starting_structure": "a calculated one, made by putting other elements into a structure from the Materials Project or the Crystallography Open Database and relaxing it with the learned potential PET-OMat", "slab": {"atoms": 80, "thickness_A": 24.0, "surface_cell": {"a": 7.41, "b": 12.67, "gamma": 91.2}}}, "values": {"mean_surface_energy_J_per_m2": null, "ionisation_energy_eV": null, "electron_affinity_eV": null}, "ground_state": {"method": "r²SCAN+rVV10", "program": "dft", "energy_above_hull_meV_per_atom": 0, "magnetic_order": "none"}, "notes_on_the_results": {"notes": ["As cut, the slab has an electric field inside, from a polar cut or from charge that passes between its sides, and it wasn't relaxed. Another termination of this face needn't have one. Such a field tilts a slab's levels, and makes its energy depend on its thickness. So its figures are unreliable, and none is given as a value."], "on_the_method": {"known_error": "None applies, since it gives no value."}}, "run_times": {"this_property": ["The learned potential PET-OMat, first guess at the structure, which DFT may not use (10 atoms): 13 s on 4 vCPUs (AMD EPYC).", "The learned potential PET-OMat, screening and relaxations of candidate slabs, 3 runs (at most 128 atoms): from 88 s (1 face) to 6.8 min (12 faces) on 16 vCPUs (AMD EPYC), summing to 11 min.", "r²SCAN+rVV10 relaxation in a fixed cell, 2 runs (9 k-points, cell with vacuum): 5 s (30 atoms, 7 steps) and 5 s (40 atoms, 6 steps) on one H100 GPU.", "r²SCAN+rVV10 relaxation in a fixed cell, 8 runs (cell with vacuum): from 20 s (30 atoms, 9 k-points, 8 steps) to 10 min (80 atoms, 15 k-points, 12 steps) on 16 vCPUs, summing to 19 min.", "r²SCAN+rVV10 single point, 6 runs: from 11 s (10 atoms, 36 k-points) to 53 s (30 atoms, 9 k-points, cell with vacuum) on 4 vCPUs (Intel Xeon), summing to 2.5 min.", "r²SCAN+rVV10 single point, 16 runs: from 9 s (30 atoms, 6 k-points, cell with vacuum) to 6.5 min (80 atoms, 40 k-points, cell with vacuum) on 16 vCPUs, summing to 26 min.", "r²SCAN+rVV10 single point (20 atoms, 440 k-points): 7 s on one H100 GPU.", "r²SCAN+rVV10 single point with band energies, 4 runs (cell with vacuum): from 29 s (40 atoms, 9 k-points, bands at 20 k-points) to 3.6 min (80 atoms, 40 k-points, bands at 17 k-points) on 16 vCPUs (AMD EPYC), summing to 5.7 min.", "r²SCAN+rVV10 single point with band energies, 2 runs (10 atoms, bands at 1 k-point): 5 s (75 k-points) and 5 s (3×3×3 k-mesh) on 4 vCPUs (AMD EPYC 9R45).", "HSE06 single point with band energies (10 atoms, 75 k-points, bands at 2 k-points): 18 s on 16 vCPUs (AMD EPYC).", "HSE06 single point, 3 runs (cell with vacuum): from 27 s (30 atoms, 4 k-points) to 9.1 min (60 atoms, 6 k-points) on 16 vCPUs, summing to 11 min.", "Together these used 19 vCPU-hours and 17 s of an H100.", "These runs were for 5 cuts of its faces together."]}}